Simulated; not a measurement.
{"formula": "AlH3", "space_group": "Fd-3m", "property": "band gap", "method": {"name": "HSE06, without phonons or spin–orbit coupling, but for the values that name the coupling", "program": "dft", "known_error": "In our tests on crystals other than halides to which it gave 4 to 6 eV, HSE06 missed 14 measured band gaps by 0.4 eV on average, nearly always too narrow, and 28 edges of absorption by as much, either way."}, "notes": ["The remaining notes are on the crystal's structure and ground state.", "A real form can lie above another if it is made at high pressure or temperature. DFT can also misrank two forms, as r²SCAN puts rutile above anatase, and hcp Co above bcc."], "structure": {"origin_choice": 2, "cell": {"a": 9.003}, "sites": [["Al", "16c", 0, 0, 0], ["H", "48f", 0.3191, 0.125, 0.125]], "relaxed_in": "r²SCAN", "starting_structure": "a calculated one from the Materials Project"}, "values": {"band_gap_eV": 4.32, "gap_type": "indirect", "valence_top_at": "Γ", "conduction_bottom_at": "X", "least_direct_gap_eV": 4.56, "least_direct_gap_at": "Γ", "band_gap_with_spin_orbit_eV": 4.32}, "measured": ["Measured on AlH3 (R-3c): optical gap 3.72 eV (powder, UV-vis diffuse reflectance absorption edge)."], "ground_state": {"method": "r²SCAN", "program": "dft", "energy_above_hull_meV_per_atom": 10, "band_gap_eV": 3.83, "magnetic_order": "none"}, "notes_on_the_results": {"notes": ["Spin–orbit coupling doesn't change the gap in r²SCAN on this structure, and so is taken not to change HSE06's.", "The remaining notes are on the crystal's structure and ground state.", "The crystal lies 10 meV per atom above another structure of this formula, one from the Materials Project in space group R-3c."]}, "run_times": {"this_property": ["HSE06 single point with band energies (16 atoms, 3×3×3 k-mesh, bands at 3 k-points): 6 s on 16 vCPUs (AMD EPYC).", "r²SCAN+SOC single point with band energies (16 atoms, 4×4×4 k-mesh, with a search for the band edges over many further k-points): 6 s on 16 vCPUs (AMD EPYC).", "Together these used 3.2 vCPU-minutes.", "Of these, the runs added for a study of the band edges with spin–orbit coupling (methods run: r²SCAN+SOC) used 96 vCPU-seconds.", "A calculation may also rest on runs that weren't added for it."]}}